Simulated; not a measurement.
{"formula": "Y2Zn12Ga5", "space_group": "R-3m", "property": "plasma frequency and Fermi velocity", "method": {"name": "r²SCAN", "program": "The DFT code and BoltzTraP2 26.3.1", "known_error": "In our tests on 28 metals, its plasma frequencies missed the measured ones by 13% in the median and were mostly too high, most of all in the magnets Fe and FeSn, at 1.7 and 2.6 times the measured."}, "notes": ["BoltzTraP2 interpolated the bands from 1353 irreducible k-points. The sums over the Fermi surface are at 300 K, without spin–orbit coupling. The plasma frequency is Drude's, unscreened. All electrons are taken to have one mean free path λ, which isn't calculated. Correlations that make electrons heavier are left out."], "structure": {"cell": {"a": 9.196, "c": 12.704}, "sites": [["Y", "6c", 0, 0, 0.3323], ["Zn", "18f", 0.3204, 0, 0], ["Zn", "18h", 0.1586, 0.8414, 0.4939], ["Ga", "6c", 0, 0, 0.0979], ["Ga", "9d", 0.5, 0, 0.5]], "relaxed_in": "r²SCAN", "starting_structure": "a calculated one from the Alexandria database"}, "values": {"plasma_frequency_eV": 4.24, "rms_fermi_velocity_1e5_m_per_s": 6.78, "resistivity_times_mean_free_path_1e-16_ohm_m2": 19.8, "lowest_plasma_frequency_eV": 3.51, "highest_plasma_frequency_eV": 4.56, "resistivity_times_mean_free_path_along_best_axis_1e-16_ohm_m2": 17.1, "resistivity_times_mean_free_path_along_worst_axis_1e-16_ohm_m2": 28.5}, "ground_state": {"method": "r²SCAN", "program": "dft", "energy_above_hull_meV_per_atom": 79, "magnetic_order": "none"}, "notes_on_the_results": {"notes": ["The plasma frequency is 4.56 eV in the ab plane and 3.51 along c, with a root mean square of 4.24. On their own k-mesh, these sums have 0.24 states per eV and atom at the Fermi level.", "The resistivity times λ is 17.1 × 10⁻¹⁶ Ω m² in the ab plane and 28.5 along c, with a harmonic mean of 19.8."]}, "run_times": {"this_property": ["r²SCAN single point with band energies, 9 runs (19 atoms, 175 k-points): from 8 s (bands at 88 k-points) to 2.6 min (bands at 1,353 k-points) on 16 vCPUs, summing to 9.9 min.", "BoltzTraP2, band interpolation and Boltzmann transport, 5 runs (19 atoms, 8 bands): from 5 s (35 irreducible k-points) to 15 s (1,353 irreducible k-points) on 4 vCPUs (AMD EPYC), summing to 42 s.", "Together these used 2.7 vCPU-hours."]}}